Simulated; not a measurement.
{"formula": "Ni15IrGe4", "space_group": "P4/mmm", "property": "orbital make-up of the electronic states", "method": {"name": "r²SCAN, with Löwdin's projections of the states", "program": "our DFT code", "known_error": "In our tests on 61 crystals, our DFT code and VASP agreed within 0.05 eV on a centre and 1 point on a share nine times in ten, but another choice of orbitals often changes a share by 10 to 60% of itself, and typically moves a centre by 0.1 eV, or by 0.3 for an early metal's d and 0.7 for a metal's p."}, "notes": ["Our DFT code projects the states on free atoms' orbitals, made orthogonal by Löwdin's method, and our own script averages over energy, so counts and shares are approximate.", "A shell's centre is the mean energy of the middle 80% of its filled states, over all its element's atoms, and its marks are the means around their 10% and 90% points. Its count includes its share of the bonds, so a formally empty shell has one too.", "Energies are from the Fermi level, and states are counted down to −12 eV, or −17 for Ge 4s and Ge 4p. A shell may have gaps between its marks, so its centre is a mean and needn't be a level. Weight in a distant band can pull a mark far out, and the centre too.", "Densities of states are of both spins, and are converged to about 5%, except beside narrow peaks and in dips. Those at the Fermi level are averaged over about 0.1 eV, so beside a steep edge they take in its tail.", "The rest of the states lies in shells that aren't named, such as most elements' outer s, or in no orbital, as between the atoms. Most metals' empty p shells aren't projected on, so their neighbours' counts and shares take in part of that weight.", "These states are calculated without spin–orbit coupling, which would split Ir 5d.", "The remaining notes are on the crystal's structure and ground state.", "The magnetic orders were compared without spin–orbit coupling, which is strong on Ir, and can change which is lowest.", "r²SCAN can give a metal moments that are too large, or that the real one lacks, and can choose the wrong order."], "caution": "The crystal's structure or ground state is in some doubt; see the notes after the results.", "structure": {"cell": {"a": 3.549, "c": 17.737}, "sites": [["Ni", "1a", 0, 0, 0], ["Ni", "2e", 0, 0.5, 0.5], ["Ni", "2g", 0, 0, 0.2025], ["Ni", "2g", 0, 0, 0.4008], ["Ni", "4i", 0, 0.5, 0.1024], ["Ni", "4i", 0, 0.5, 0.3015], ["Ir", "1c", 0.5, 0.5, 0], ["Ge", "2h", 0.5, 0.5, 0.2029], ["Ge", "2h", 0.5, 0.5, 0.4008]], "relaxed_in": "r²SCAN", "starting_structure": "a calculated one from the Alexandria database"}, "values": {"filled_shells": {"Ni 3d": {"electrons_per_atom": 8.8, "centre_eV": -2.13, "lower_mark_eV": -4.2, "upper_mark_eV": -0.7}, "Ir 5d": {"electrons_per_atom": 8.0, "centre_eV": -3.61, "lower_mark_eV": -5.7, "upper_mark_eV": -0.6}, "Ge 4s": {"electrons_per_atom": 1.5, "centre_eV": -9.91, "lower_mark_eV": -11.8, "upper_mark_eV": -3.7}, "Ge 4p": {"electrons_per_atom": 3.1, "centre_eV": -4.99, "lower_mark_eV": -7.4, "upper_mark_eV": -2.2}}, "states_at_the_fermi_level_per_eV_per_atom": 0.72, "mean_states_per_eV_per_atom_in_ranges_from_the_fermi_level": {"−1.5 to 0 eV": 1.81, "−0.3 to 0 eV": 0.92, "0 to 0.3 eV": 0.56, "0 to 1.5 eV": 0.52}, "shares_at_the_fermi_level_percent": {"Ni 3d": 84, "Ir 5d": 7, "Ge 4p": 4, "Ge 4s": 1, "the rest": 3}, "states_at_the_fermi_level_per_eV_per_atom_of_its_element": {"Ni 3d": 0.81, "Ir 5d": 1.06, "Ge 4s": 0.028, "Ge 4p": 0.14}}, "ground_state": {"method": "r²SCAN", "program": "our DFT code", "energy_above_hull_meV_per_atom": 28, "magnetic_order": "ferromagnetic", "kind_of_order_is_decided_in_this_method": false}, "notes_on_the_results": {"notes": ["Within 1.5 eV of the Fermi level the density of states, per eV and atom and averaged over about 0.1 eV, is highest (2.98) at −1.25 eV. It stays above half of that from −1.78 to −0.68 eV, which reaches beyond those 1.5 eV. Within 1.5 eV of the Fermi level it is lowest (0.32) at the upper end of that range.", "The remaining notes are on the crystal's structure and ground state.", "The magnetic order is undecided, since the lowest states are too close to rank with confidence."]}, "run_times": {"this_property": ["Our DFT code, r²SCAN single point with density of states (20 atoms, 300 k-points, 1,444-point k-mesh for the density of states, spin-polarised): 4.1 min on 16 vCPUs (Intel Xeon)."]}}